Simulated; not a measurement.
{"formula": "Ba3CaSb2O9", "space_group": "P-3m1", "property": "effective masses", "method": {"name": "r²SCAN without spin–orbit coupling or phonons, as the bare bands' conductivity masses, averaged over each edge's carriers at 300 K", "program": "The DFT code and BoltzTraP2 26.3.1", "known_error": "In our tests against HSE06 with spin–orbit coupling, r²SCAN's mean masses were 8% off for the electrons of 12 semiconductors and 13% off for the holes of nine, which were mostly too light."}, "notes": ["A carrier's mass is the harmonic mean over directions.", "The distance to the next band is the least at one k-point, among the states within 0.1 eV of the edge.", "The remaining notes are on the crystal's structure and ground state.", "The gap in r²SCAN is typically 20 to 30% too narrow, by our tests."], "caution": "The crystal's structure or ground state is in some doubt; see the notes after the results.", "structure": {"cell": {"a": 5.894, "c": 7.279}, "sites": [["Ba", "1a", 0, 0, 0], ["Ba", "2d", "1/3", "2/3", 0.3402], ["Ca", "1b", 0, 0, 0.5], ["Sb", "2d", "1/3", "2/3", 0.8348], ["O", "3e", 0.5, 0, 0], ["O", "6i", 0.1756, 0.8244, 0.6875]], "relaxed_in": "r²SCAN", "starting_structure": "a calculated one from the Alexandria database"}, "values": {"electron_mass_mₑ": 0.33, "electron_masses_by_direction_mₑ": {"in the ab plane": 0.28, "along c": 0.49}, "electron_density_of_states_mass_mₑ": 0.33, "effective_density_of_conduction_states_at_300_K_per_cm3": 4.8e+18, "conduction_bottom_at": "Γ", "distance_to_the_next_conduction_band_eV": 3.49, "hole_mass_mₑ": 2.3, "hole_masses_by_direction_mₑ": {"in the ab plane": 2.1, "along c": 2.8}, "hole_density_of_states_mass_mₑ": 6.6, "effective_density_of_valence_states_at_300_K_per_cm3": 4.2e+20, "valence_top_at": "A", "distance_to_the_next_valence_band_eV": 0.0}, "ground_state": {"method": "r²SCAN", "program": "dft", "energy_above_hull_meV_per_atom": 7, "magnetic_order": "none"}, "notes_on_the_results": {"notes": ["Two bands meet at the valence top, to within 5 meV.", "The remaining notes are on the crystal's structure and ground state.", "The crystal lies 7 meV per atom above another structure of this formula, a measured one (COD 2104082) in space group C2/c."]}, "run_times": {"this_property": ["r²SCAN single point with band energies, 2 runs (15 atoms, 4×4×4 k-mesh): 14 s (bands at 38 k-points) and 20 s (bands at 56 k-points) on 4 vCPUs (AMD EPYC).", "r²SCAN single point with band energies, 4 runs (15 atoms, 4×4×4 k-mesh): from 11 s to 24 s (both of those: bands at 320 k-points) on 16 vCPUs (AMD EPYC), summing to 62 s.", "BoltzTraP2, band interpolation and Boltzmann transport (15 atoms, 7 bands, 543 irreducible k-points): 21 s on 4 vCPUs (AMD EPYC).", "Together these used 20 vCPU-minutes."]}}